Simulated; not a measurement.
{"material": "amorphous Ge₀.₇Si₀.₃O₁.₇₁N₀.₁₉ on 4H-SiC", "family": "amorphous insulators on GaN and silicon carbide", "design": {"channel": "4H-SiC", "host": "Ge", "guest": "Si", "share": 0.3, "nitrogen": 0.1}, "what": "one periodic stack of amorphous Ge₀.₇Si₀.₃O₁.₇₁N₀.₁₉ and 4H-SiC(0001), with two interfaces", "formula": "C120Ge26H24N8O74Si131", "method": "Quenched from the melt with the learned potential PET-MAD, and partly relaxed in r²SCAN with the channel's inner planes held. The barriers use this stack's line-up, HSE06 edges for the channel, and dielectric-dependent PBE0 edges for the vibrating glass. The channel is two mirrored halves, whose backs are capped with hydrogen and face each other across a gap.", "check_against_measurements": {"summary": "Barriers for holes were compared with 18 photoemission values from three groups, mostly of simple oxides on GaN. A change of insulator within one group's values was 0.63 eV off, against 1.03 eV for predicting no change, but among the metal oxides alone it was hardly better than predicting no change. Barriers for electrons failed the same check (1.6 eV off, no better than no change), and oxynitrides, the interface's own dipole and the other properties are unchecked.", "properties": {"barrier for holes": {"bar": "missed, with an error in a change of 0.63 eV, where 0.5 was allowed and predicting no change gives 1.03", "least_change_taken_as_resolved": "0.65 eV"}}, "failed": {"barrier for electrons": "an error in a change of 1.63 eV, against a bar of 0.50 and 1.60 for predicting no change"}}, "known_limit": "Against 12 measured cases on GaN and SiC, ten of this method's conduction edges were within about 0.8 eV, as often high as low. MgO's was about 3 eV too low, and that of an oxide of Al and Ti 1.5 eV too high. So a change in the barrier for electrons between insulators was no better than predicting none.", "caveats": ["By our own rule, a cell is partly crystallised if its cations' strongest Bragg peak is over half a perfect crystal's. Glassy ones have 0.15 to 0.4 of it, and some lie between.", "The hybrid's gaps of these glasses can miss those of real films by about 2 eV either way. Silica's is 9.9 eV against a measured 8.9 (Afanas'ev and Stesmans, 2000), and MgO's barriers on GaN are 2.3 eV for holes and 0.1 for electrons, against a measured 1.2 and 2.8 (Supardan and colleagues, 2019)."], "quench_ps": 13.8, "partly_crystallised": false, "strongest_bragg_peak_of_the_cations": 0.304, "barriers_ev": {"electrons": 0.47, "holes": 2.691}, "r2scan_gap_at_one_k_point_ev": 1.087, "largest_force_left_ev_angstrom": 0.169, "structure_from_learned_potential": {"lattice_angstrom": [[9.228, 5.328, 0.0], [-9.228, 5.328, 0.0], [0.0, 0.0, 47.825]], "sites_fractional": [["Si", 0.0057, 0.5002, 0.5729], ["Si", 0.1613, 0.8343, 0.5731], ["Si", 0.9997, 0.0075, 0.5721], ["Si", 0.1707, 0.338, 0.5737], ["Si", 0.3323, 0.668, 0.5735], ["Si", 0.3237, 0.1692, 0.5765], ["Si", 0.5011, 0.5056, 0.5739], ["Si", 0.6689, 0.8355, 0.5731], ["Si", 0.5013, 0.0087, 0.574], ["Si", 0.6729, 0.3421, 0.575], ["Si", 0.833, 0.6698, 0.5712], ["Si", 0.8333, 0.1684, 0.5729], ["C", 0.1678, 0.6702, 0.5597], ["C", 0.3309, 0.0039, 0.5619], ["C", 0.1671, 0.1716, 0.5592], ["C", 0.3359, 0.5046, 0.5596], ["C", 0.5002, 0.838, 0.5617], ["C", 0.4994, 0.3347, 0.5628], ["C", 0.6666, 0.6687, 0.559], ["C", 0.8313, 0.0022, 0.5594], ["C", 0.6677, 0.1732, 0.56], ["C", 0.8378, 0.504, 0.5601], ["C", 0.9978, 0.8377, 0.5593], ["C", 0.0014, 0.3337, 0.5597], ["Si", 0.167, 0.6672, 0.5204], ["Si", 0.3329, 0.0012, 0.5214], ["Si", 0.1673, 0.168, 0.5204], ["Si", 0.3337, 0.5005, 0.5206], ["Si", 0.4998, 0.8341, 0.5211], ["Si", 0.4993, 0.3328, 0.5217], ["Si", 0.6663, 0.6669, 0.5201], ["Si", 0.8329, 0.0004, 0.5203], ["Si", 0.6668, 0.1682, 0.5207], ["Si", 0.834, 0.4999, 0.5205], ["Si", 0.9996, 0.8342, 0.5201], ["Si", 0.0003, 0.3331, 0.5205], ["C", 0.1667, 0.5, 0.5073], ["C", 0.3333, 0.8333, 0.5073], ["C", 0.1667, 1.0, 0.5073], ["C", 0.3333, 0.3333, 0.5073], ["C", 0.5, 0.6667, 0.5073], ["C", 0.5, 0.1667, 0.5073], ["C", 0.6667, 0.5, 0.5073], ["C", 0.8333, 0.8333, 0.5073], ["C", 0.6667, 1.0, 0.5073], ["C", 0.8333, 0.3333, 0.5073], ["C", 0.0, 0.6667, 0.5073], ["C", 0.0, 0.1667, 0.5073], ["Si", 0.1667, 0.5, 0.4677], ["Si", 0.3333, 0.8333, 0.4677], ["Si", 0.1667, 1.0, 0.4677], ["Si", 0.3333, 0.3333, 0.4677], ["Si", 0.5, 0.6667, 0.4677], ["Si", 0.5, 0.1667, 0.4677], ["Si", 0.6667, 0.5, 0.4677], ["Si", 0.8333, 0.8333, 0.4677], ["Si", 0.6667, 1.0, 0.4677], ["Si", 0.8333, 0.3333, 0.4677], ["Si", 0.0, 0.6667, 0.4677], ["Si", 0.0, 0.1667, 0.4677], ["C", 0.1667, 0.6667, 0.4545], ["C", 0.3333, 0.0, 0.4545], ["C", 0.1667, 0.1667, 0.4545], ["C", 0.3333, 0.5, 0.4545], ["C", 0.5, 0.8333, 0.4545], ["C", 0.5, 0.3333, 0.4545], ["C", 0.6667, 0.6667, 0.4545], ["C", 0.8333, 0.0, 0.4545], ["C", 0.6667, 0.1667, 0.4545], ["C", 0.8333, 0.5, 0.4545], ["C", 0.0, 0.8333, 0.4545], ["C", 0.0, 0.3333, 0.4545], ["Si", 0.1667, 0.6667, 0.4151], ["Si", 0.3333, 0.0, 0.4151], ["Si", 0.1667, 0.1667, 0.4151], ["Si", 0.3333, 0.5, 0.4151], ["Si", 0.5, 0.8333, 0.4151], ["Si", 0.5, 0.3333, 0.4151], ["Si", 0.6667, 0.6667, 0.4151], ["Si", 0.8333, 0.0, 0.4151], ["Si", 0.6667, 0.1667, 0.4151], ["Si", 0.8333, 0.5, 0.4151], ["Si", 0.0, 0.8333, 0.4151], ["Si", 0.0, 0.3333, 0.4151], ["C", 1.0, 0.5, 0.402], ["C", 0.1667, 0.8333, 0.402], ["C", 0.0, 0.0, 0.402], ["C", 0.1667, 0.3333, 0.402], ["C", 0.3333, 0.6667, 0.402], ["C", 0.3333, 0.1667, 0.402], ["C", 0.5, 0.5, 0.402], ["C", 0.6667, 0.8333, 0.402], ["C", 0.5, 1.0, 0.402], ["C", 0.6667, 0.3333, 0.402], ["C", 0.8333, 0.6667, 0.402], ["C", 0.8333, 0.1667, 0.402], ["Si", 1.0, 0.5, 0.3624], ["Si", 0.1667, 0.8333, 0.3624], ["Si", 0.0, 0.0, 0.3624], ["Si", 0.1667, 0.3333, 0.3624], ["Si", 0.3333, 0.6667, 0.3624], ["Si", 0.3333, 0.1667, 0.3624], ["Si", 0.5, 0.5, 0.3624], ["Si", 0.6667, 0.8333, 0.3624], ["Si", 0.5, 1.0, 0.3624], ["Si", 0.6667, 0.3333, 0.3624], ["Si", 0.8333, 0.6667, 0.3624], ["Si", 0.8333, 0.1667, 0.3624], ["C", 0.1667, 0.6667, 0.3492], ["C", 0.3333, 0.0, 0.3492], ["C", 0.1667, 0.1667, 0.3492], ["C", 0.3333, 0.5, 0.3492], ["C", 0.5, 0.8333, 0.3492], ["C", 0.5, 0.3333, 0.3492], ["C", 0.6667, 0.6667, 0.3492], ["C", 0.8333, 0.0, 0.3492], ["C", 0.6667, 0.1667, 0.3492], ["C", 0.8333, 0.5, 0.3492], ["C", 0.0, 0.8333, 0.3492], ["C", 0.0, 0.3333, 0.3492], ["H", 0.1667, 0.6667, 0.3269], ["H", 0.3333, 0.0, 0.3269], ["H", 0.1667, 0.1667, 0.3269], ["H", 0.3333, 0.5, 0.3269], ["H", 0.5, 0.8333, 0.3269], ["H", 0.5, 0.3333, 0.3269], ["H", 0.6667, 0.6667, 0.3269], ["H", 0.8333, 0.0, 0.3269], ["H", 0.6667, 0.1667, 0.3269], ["H", 0.8333, 0.5, 0.3269], ["H", 0.0, 0.8333, 0.3269], ["H", 0.0, 0.3333, 0.3269], ["Si", 0.0047, 0.5013, 0.0006], ["Si", 0.1668, 0.8346, 0.0009], ["Si", 0.0048, 0.0066, 0.9988], ["Si", 0.1678, 0.3351, 0.0023], ["Si", 0.3339, 0.6689, 0.0006], ["Si", 0.3331, 0.1678, 0.0013], ["Si", 0.5005, 0.502, 0.0011], ["Si", 0.6669, 0.8343, 0.0004], ["Si", 0.4985, 0.9989, 0.0006], ["Si", 0.661, 0.3286, 0.9985], ["Si", 0.8312, 0.667, 0.9996], ["Si", 0.8363, 0.173, 0.9993], ["C", 0.1673, 0.6683, 0.014], ["C", 0.3336, 0.0014, 0.0139], ["C", 0.1674, 0.1679, 0.0144], ["C", 0.3342, 0.5029, 0.0135], ["C", 0.5012, 0.8343, 0.0137], ["C", 0.5005, 0.3346, 0.0133], ["C", 0.6675, 0.6684, 0.0141], ["C", 0.8354, 0.0036, 0.0116], ["C", 0.6664, 0.1665, 0.0124], ["C", 0.8322, 0.4983, 0.0113], ["C", 0.9991, 0.8355, 0.0119], ["C", 0.0008, 0.3347, 0.0142], ["Si", 0.1668, 0.6669, 0.053], ["Si", 0.3334, 0.0002, 0.0529], ["Si", 0.1664, 0.1664, 0.0532], ["Si", 0.3336, 0.5008, 0.0529], ["Si", 0.5003, 0.8335, 0.0528], ["Si", 0.5004, 0.3336, 0.0527], ["Si", 0.6669, 0.667, 0.053], ["Si", 0.8339, 0.0009, 0.052], ["Si", 0.6666, 0.1667, 0.0523], ["Si", 0.8327, 0.4994, 0.0519], ["Si", 0.9996, 0.8339, 0.0522], ["Si", 0.9998, 0.3333, 0.0531], ["C", 0.1667, 0.5, 0.0657], ["C", 0.3333, 0.8333, 0.0657], ["C", 0.1667, 1.0, 0.0657], ["C", 0.3333, 0.3333, 0.0657], ["C", 0.5, 0.6667, 0.0657], ["C", 0.5, 0.1667, 0.0657], ["C", 0.6667, 0.5, 0.0657], ["C", 0.8333, 0.8333, 0.0657], ["C", 0.6667, 1.0, 0.0657], ["C", 0.8333, 0.3333, 0.0657], ["C", 0.0, 0.6667, 0.0657], ["C", 0.0, 0.1667, 0.0657], ["Si", 0.1667, 0.5, 0.1053], ["Si", 0.3333, 0.8333, 0.1053], ["Si", 0.1667, 1.0, 0.1053], ["Si", 0.3333, 0.3333, 0.1053], ["Si", 0.5, 0.6667, 0.1053], ["Si", 0.5, 0.1667, 0.1053], ["Si", 0.6667, 0.5, 0.1053], ["Si", 0.8333, 0.8333, 0.1053], ["Si", 0.6667, 1.0, 0.1053], ["Si", 0.8333, 0.3333, 0.1053], ["Si", 0.0, 0.6667, 0.1053], ["Si", 0.0, 0.1667, 0.1053], ["C", 0.1667, 0.6667, 0.1185], ["C", 0.3333, 0.0, 0.1185], ["C", 0.1667, 0.1667, 0.1185], ["C", 0.3333, 0.5, 0.1185], ["C", 0.5, 0.8333, 0.1185], ["C", 0.5, 0.3333, 0.1185], ["C", 0.6667, 0.6667, 0.1185], ["C", 0.8333, 0.0, 0.1185], ["C", 0.6667, 0.1667, 0.1185], ["C", 0.8333, 0.5, 0.1185], ["C", 0.0, 0.8333, 0.1185], ["C", 0.0, 0.3333, 0.1185], ["Si", 0.1667, 0.6667, 0.158], ["Si", 0.3333, 0.0, 0.158], ["Si", 0.1667, 0.1667, 0.158], ["Si", 0.3333, 0.5, 0.158], ["Si", 0.5, 0.8333, 0.158], ["Si", 0.5, 0.3333, 0.158], ["Si", 0.6667, 0.6667, 0.158], ["Si", 0.8333, 0.0, 0.158], ["Si", 0.6667, 0.1667, 0.158], ["Si", 0.8333, 0.5, 0.158], ["Si", 0.0, 0.8333, 0.158], ["Si", 0.0, 0.3333, 0.158], ["C", 1.0, 0.5, 0.171], ["C", 0.1667, 0.8333, 0.171], ["C", 0.0, 0.0, 0.171], ["C", 0.1667, 0.3333, 0.171], ["C", 0.3333, 0.6667, 0.171], ["C", 0.3333, 0.1667, 0.171], ["C", 0.5, 0.5, 0.171], ["C", 0.6667, 0.8333, 0.171], ["C", 0.5, 1.0, 0.171], ["C", 0.6667, 0.3333, 0.171], ["C", 0.8333, 0.6667, 0.171], ["C", 0.8333, 0.1667, 0.171], ["Si", 1.0, 0.5, 0.2106], ["Si", 0.1667, 0.8333, 0.2106], ["Si", 0.0, 0.0, 0.2106], ["Si", 0.1667, 0.3333, 0.2106], ["Si", 0.3333, 0.6667, 0.2106], ["Si", 0.3333, 0.1667, 0.2106], ["Si", 0.5, 0.5, 0.2106], ["Si", 0.6667, 0.8333, 0.2106], ["Si", 0.5, 1.0, 0.2106], ["Si", 0.6667, 0.3333, 0.2106], ["Si", 0.8333, 0.6667, 0.2106], ["Si", 0.8333, 0.1667, 0.2106], ["C", 0.1667, 0.6667, 0.2238], ["C", 0.3333, 0.0, 0.2238], ["C", 0.1667, 0.1667, 0.2238], ["C", 0.3333, 0.5, 0.2238], ["C", 0.5, 0.8333, 0.2238], ["C", 0.5, 0.3333, 0.2238], ["C", 0.6667, 0.6667, 0.2238], ["C", 0.8333, 0.0, 0.2238], ["C", 0.6667, 0.1667, 0.2238], ["C", 0.8333, 0.5, 0.2238], ["C", 0.0, 0.8333, 0.2238], ["C", 0.0, 0.3333, 0.2238], ["H", 0.1667, 0.6667, 0.2461], ["H", 0.3333, 0.0, 0.2461], ["H", 0.1667, 0.1667, 0.2461], ["H", 0.3333, 0.5, 0.2461], ["H", 0.5, 0.8333, 0.2461], ["H", 0.5, 0.3333, 0.2461], ["H", 0.6667, 0.6667, 0.2461], ["H", 0.8333, 0.0, 0.2461], ["H", 0.6667, 0.1667, 0.2461], ["H", 0.8333, 0.5, 0.2461], ["H", 0.0, 0.8333, 0.2461], ["H", 0.0, 0.3333, 0.2461], ["O", 0.5559, 0.4581, 0.8095], ["Ge", 0.6577, 0.6659, 0.9518], ["O", 0.0258, 0.9749, 0.7283], ["O", 0.2371, 0.3651, 0.8164], ["N", 0.1795, 0.3461, 0.6094], ["O", 0.9836, 0.3235, 0.6897], ["O", 0.9522, 0.4624, 0.7625], ["O", 0.6638, 0.8213, 0.9659], ["O", 0.8156, 0.5906, 0.8909], ["O", 0.498, 0.8226, 0.8867], ["O", 0.5139, 0.5358, 0.7238], ["O", 0.5699, 0.3771, 0.9109], ["Si", 0.6464, 0.5359, 0.8956], ["Ge", 0.7812, 0.2572, 0.8436], ["O", 0.0326, 0.303, 0.9185], ["N", 0.1741, 0.5881, 0.8067], ["O", 0.6847, 0.0754, 0.8575], ["O", 0.8767, 0.3476, 0.874], ["Ge", 0.0757, 0.9821, 0.8006], ["Ge", 0.984, 0.4417, 0.7983], ["O", 0.714, 0.4986, 0.751], ["Ge", 0.0773, 0.993, 0.691], ["N", 0.704, 0.3556, 0.6123], ["Si", 0.8746, 0.5606, 0.7633], ["O", 0.4816, 0.9836, 0.9664], ["O", 0.6781, 0.1568, 0.6586], ["Ge", 0.5914, 0.5953, 0.8333], ["Ge", 0.3174, 0.5373, 0.802], ["Ge", 0.6784, 0.1776, 0.6227], ["O", 0.0704, 0.0842, 0.8279], ["Si", 0.1305, 0.1537, 0.6257], ["O", 0.3476, 0.2136, 0.8392], ["Ge", 0.3441, 0.759, 0.6627], ["O", 0.2704, 0.7822, 0.8586], ["O", 0.3121, 0.6456, 0.6078], ["O", 0.8662, 0.5605, 0.7989], ["O", 0.4629, 0.745, 0.7432], ["O", 0.0259, 0.4999, 0.9667], ["O", 0.5344, 0.8412, 0.661], ["Si", 0.9234, 0.8493, 0.7487], ["N", 0.8855, 0.2748, 0.814], ["N", 0.9637, 0.6522, 0.6529], ["O", 0.7562, 0.7579, 0.7388], ["O", 0.1592, 0.2741, 0.8676], ["Ge", 0.6461, 0.2888, 0.9285], ["O", 0.0631, 0.8203, 0.6949], ["O", 0.2534, 0.2562, 0.9183], ["O", 0.359, 0.9057, 0.8072], ["N", 0.2193, 0.5615, 0.658], ["O", 0.292, 0.8779, 0.6508], ["Ge", 0.1935, 0.3611, 0.8995], ["Ge", 0.376, 0.0245, 0.7801], ["O", 0.6786, 0.8254, 0.607], ["Ge", 0.3265, 0.8316, 0.952], ["O", 0.9763, 0.7292, 0.7549], ["O", 0.5164, 0.0354, 0.6082], ["Ge", 0.9328, 0.5267, 0.8822], ["Ge", 0.9506, 0.3514, 0.944], ["O", 0.9227, 0.9135, 0.7803], ["O", 0.1315, 0.8213, 0.6062], ["O", 0.2457, 0.4993, 0.7187], ["Si", 0.176, 0.4969, 0.6228], ["Si", 0.9906, 0.1853, 0.6789], ["O", 0.8176, 0.1581, 0.607], ["Ge", 0.8771, 0.5286, 0.6236], ["O", 0.1151, 0.1737, 0.6963], ["Ge", 0.2855, 0.7037, 0.8909], ["O", 0.8123, 0.6652, 0.9654], ["Ge", 0.5115, 0.2841, 0.8203], ["Ge", 0.1169, 0.844, 0.642], ["O", 0.0163, 0.5662, 0.7046], ["Ge", 0.4382, 0.872, 0.7247], ["Si", 0.906, 0.6719, 0.8252], ["O", 0.5817, 0.1134, 0.9137], ["O", 0.4727, 0.6557, 0.8227], ["O", 0.2327, 0.0611, 0.7814], ["O", 0.1762, 0.8332, 0.9669], ["O", 0.0035, 0.0274, 0.6056], ["O", 0.8203, 0.6528, 0.6062], ["O", 0.3252, 0.1717, 0.967], ["O", 0.3527, 0.5034, 0.7686], ["O", 0.8466, 0.1963, 0.9651], ["Ge", 0.5776, 0.0051, 0.8863], ["O", 0.9686, 0.6055, 0.8477], ["O", 0.7835, 0.7129, 0.8325], ["Si", 0.6853, 0.5931, 0.7266], ["O", 0.522, 0.1893, 0.7914], ["O", 0.3344, 0.6821, 0.9664], ["O", 0.5954, 0.0124, 0.7105], ["O", 0.0368, 0.1998, 0.6471], ["N", 0.1153, 0.0078, 0.6533], ["O", 0.2847, 0.165, 0.6101], ["Si", 0.2079, 0.2393, 0.8381], ["Si", 0.9471, 0.651, 0.6884], ["N", 0.0192, 0.4986, 0.6092], ["O", 0.3086, 0.5488, 0.8965], ["O", 0.0673, 0.8189, 0.8177], ["O", 0.5579, 0.5306, 0.8676], ["O", 0.6334, 0.3038, 0.9647], ["O", 0.0287, 0.0331, 0.9644], ["O", 0.685, 0.6758, 0.6598], ["O", 0.0924, 0.6023, 0.9006], ["O", 0.169, 0.3309, 0.968], ["O", 0.6424, 0.3047, 0.8447], ["Ge", 0.1866, 0.1912, 0.9514], ["O", 0.3773, 0.9598, 0.7474], ["Si", 0.3923, 0.5713, 0.737], ["Ge", 0.6574, 0.6733, 0.6261], ["Ge", 0.219, 0.7581, 0.824], ["O", 0.3161, 0.8389, 0.9166], ["O", 0.3116, 0.7669, 0.6996], ["O", 0.8339, 0.3915, 0.9247], ["O", 0.7856, 0.5922, 0.7013], ["Ge", 0.6595, 0.0054, 0.6769], ["O", 0.508, 0.5137, 0.9669], ["Ge", 0.1286, 0.5003, 0.6927], ["O", 0.6409, 0.6553, 0.9162], ["O", 0.8336, 0.0358, 0.6835], ["O", 0.5166, 0.5244, 0.6079]]}, "structure_after_r2scan": {"lattice_angstrom": [[9.228, 5.328, 0.0], [-9.228, 5.328, 0.0], [0.0, 0.0, 47.825]], "sites_fractional": [["Si", 0.0049, 0.5009, 0.5722], ["Si", 0.1601, 0.8341, 0.5745], ["Si", 0.0013, 0.0078, 0.5727], ["Si", 0.1678, 0.3393, 0.5714], ["Si", 0.3324, 0.6671, 0.5728], ["Si", 0.3284, 0.1714, 0.5748], ["Si", 0.5013, 0.5049, 0.5732], ["Si", 0.6701, 0.8336, 0.5734], ["Si", 0.5005, 0.0063, 0.5734], ["Si", 0.672, 0.3394, 0.5745], ["Si", 0.8329, 0.6681, 0.5712], ["Si", 0.8321, 0.167, 0.5729], ["C", 0.168, 0.6715, 0.5599], ["C", 0.33, 0.0024, 0.562], ["C", 0.1674, 0.1716, 0.5588], ["C", 0.3359, 0.5039, 0.559], ["C", 0.5012, 0.8365, 0.5617], ["C", 0.501, 0.3353, 0.562], ["C", 0.6672, 0.6679, 0.5589], ["C", 0.8327, 0.0017, 0.5599], ["C", 0.6672, 0.1712, 0.5598], ["C", 0.8369, 0.5027, 0.5599], ["C", 0.9979, 0.8376, 0.56], ["C", 0.9986, 0.3333, 0.5591], ["Si", 0.1669, 0.6678, 0.5205], ["Si", 0.3323, 0.0003, 0.5213], ["Si", 0.1669, 0.1675, 0.5201], ["Si", 0.334, 0.5006, 0.5201], ["Si", 0.5001, 0.8337, 0.5211], ["Si", 0.5, 0.333, 0.5213], ["Si", 0.6666, 0.6669, 0.52], ["Si", 0.8332, 0.0001, 0.5205], ["Si", 0.6668, 0.1679, 0.5205], ["Si", 0.8338, 0.4998, 0.5203], ["Si", 0.9995, 0.8343, 0.5205], ["Si", 0.9994, 0.3329, 0.5201], ["C", 0.1667, 0.5, 0.5073], ["C", 0.3333, 0.8333, 0.5073], ["C", 0.1667, 1.0, 0.5073], ["C", 0.3333, 0.3333, 0.5073], ["C", 0.5, 0.6667, 0.5073], ["C", 0.5, 0.1667, 0.5073], ["C", 0.6667, 0.5, 0.5073], ["C", 0.8333, 0.8333, 0.5073], ["C", 0.6667, 1.0, 0.5073], ["C", 0.8333, 0.3333, 0.5073], ["C", 0.0, 0.6667, 0.5073], ["C", 0.0, 0.1667, 0.5073], ["Si", 0.1667, 0.5, 0.4677], ["Si", 0.3333, 0.8333, 0.4677], ["Si", 0.1667, 1.0, 0.4677], ["Si", 0.3333, 0.3333, 0.4677], ["Si", 0.5, 0.6667, 0.4677], ["Si", 0.5, 0.1667, 0.4677], ["Si", 0.6667, 0.5, 0.4677], ["Si", 0.8333, 0.8333, 0.4677], ["Si", 0.6667, 1.0, 0.4677], ["Si", 0.8333, 0.3333, 0.4677], ["Si", 0.0, 0.6667, 0.4677], ["Si", 0.0, 0.1667, 0.4677], ["C", 0.1667, 0.6667, 0.4545], ["C", 0.3333, 0.0, 0.4545], ["C", 0.1667, 0.1667, 0.4545], ["C", 0.3333, 0.5, 0.4545], ["C", 0.5, 0.8333, 0.4545], ["C", 0.5, 0.3333, 0.4545], ["C", 0.6667, 0.6667, 0.4545], ["C", 0.8333, 0.0, 0.4545], ["C", 0.6667, 0.1667, 0.4545], ["C", 0.8333, 0.5, 0.4545], ["C", 0.0, 0.8333, 0.4545], ["C", 0.0, 0.3333, 0.4545], ["Si", 0.1667, 0.6667, 0.4151], ["Si", 0.3333, 0.0, 0.4151], ["Si", 0.1667, 0.1667, 0.4151], ["Si", 0.3333, 0.5, 0.4151], ["Si", 0.5, 0.8333, 0.4151], ["Si", 0.5, 0.3333, 0.4151], ["Si", 0.6667, 0.6667, 0.4151], ["Si", 0.8333, 0.0, 0.4151], ["Si", 0.6667, 0.1667, 0.4151], ["Si", 0.8333, 0.5, 0.4151], ["Si", 0.0, 0.8333, 0.4151], ["Si", 0.0, 0.3333, 0.4151], ["C", 1.0, 0.5, 0.402], ["C", 0.1667, 0.8333, 0.402], ["C", 0.0, 0.0, 0.402], ["C", 0.1667, 0.3333, 0.402], ["C", 0.3333, 0.6667, 0.402], ["C", 0.3333, 0.1667, 0.402], ["C", 0.5, 0.5, 0.402], ["C", 0.6667, 0.8333, 0.402], ["C", 0.5, 1.0, 0.402], ["C", 0.6667, 0.3333, 0.402], ["C", 0.8333, 0.6667, 0.402], ["C", 0.8333, 0.1667, 0.402], ["Si", 1.0, 0.5, 0.3624], ["Si", 0.1667, 0.8333, 0.3624], ["Si", 0.0, 0.0, 0.3624], ["Si", 0.1667, 0.3333, 0.3624], ["Si", 0.3333, 0.6667, 0.3624], ["Si", 0.3333, 0.1667, 0.3624], ["Si", 0.5, 0.5, 0.3624], ["Si", 0.6667, 0.8333, 0.3624], ["Si", 0.5, 1.0, 0.3624], ["Si", 0.6667, 0.3333, 0.3624], ["Si", 0.8333, 0.6667, 0.3624], ["Si", 0.8333, 0.1667, 0.3624], ["C", 0.1667, 0.6667, 0.3492], ["C", 0.3333, 0.0, 0.3492], ["C", 0.1667, 0.1667, 0.3492], ["C", 0.3333, 0.5, 0.3492], ["C", 0.5, 0.8333, 0.3492], ["C", 0.5, 0.3333, 0.3492], ["C", 0.6667, 0.6667, 0.3492], ["C", 0.8333, 0.0, 0.3492], ["C", 0.6667, 0.1667, 0.3492], ["C", 0.8333, 0.5, 0.3492], ["C", 0.0, 0.8333, 0.3492], ["C", 0.0, 0.3333, 0.3492], ["H", 0.1667, 0.6667, 0.3269], ["H", 0.3333, 0.0, 0.3269], ["H", 0.1667, 0.1667, 0.3269], ["H", 0.3333, 0.5, 0.3269], ["H", 0.5, 0.8333, 0.3269], ["H", 0.5, 0.3333, 0.3269], ["H", 0.6667, 0.6667, 0.3269], ["H", 0.8333, 0.0, 0.3269], ["H", 0.6667, 0.1667, 0.3269], ["H", 0.8333, 0.5, 0.3269], ["H", 0.0, 0.8333, 0.3269], ["H", 0.0, 0.3333, 0.3269], ["Si", 0.0033, 0.4973, 0.9999], ["Si", 0.1652, 0.8315, 0.0006], ["Si", 0.0028, 0.0019, 0.9988], ["Si", 0.1669, 0.3316, 0.0017], ["Si", 0.3327, 0.6653, 0.0003], ["Si", 0.3328, 0.1647, 0.0012], ["Si", 0.4995, 0.4982, 0.0008], ["Si", 0.6656, 0.8299, 0.9996], ["Si", 0.4964, 0.995, 0.0002], ["Si", 0.6613, 0.3254, 0.9989], ["Si", 0.8308, 0.6634, 0.9995], ["Si", 0.8344, 0.1679, 0.9995], ["C", 0.1658, 0.665, 0.0135], ["C", 0.3324, 0.9984, 0.0136], ["C", 0.1665, 0.1651, 0.0141], ["C", 0.3331, 0.4994, 0.0131], ["C", 0.5005, 0.8311, 0.0132], ["C", 0.5001, 0.3317, 0.0131], ["C", 0.6665, 0.665, 0.0138], ["C", 0.8335, 0.9993, 0.0114], ["C", 0.665, 0.1625, 0.0124], ["C", 0.8323, 0.4956, 0.0112], ["C", 0.9981, 0.8321, 0.0119], ["C", 0.0, 0.3314, 0.0138], ["Si", 0.1664, 0.6662, 0.0527], ["Si", 0.3332, 0.9998, 0.0528], ["Si", 0.1663, 0.166, 0.053], ["Si", 0.3334, 0.5003, 0.0528], ["Si", 0.5003, 0.8329, 0.0526], ["Si", 0.5003, 0.3331, 0.0526], ["Si", 0.6666, 0.6665, 0.0528], ["Si", 0.8334, 0.9999, 0.052], ["Si", 0.6662, 0.1657, 0.0523], ["Si", 0.8328, 0.4989, 0.0519], ["Si", 0.9995, 0.8333, 0.0522], ["Si", 0.9998, 0.3329, 0.0529], ["C", 0.1667, 0.5, 0.0657], ["C", 0.3333, 0.8333, 0.0657], ["C", 0.1667, 1.0, 0.0657], ["C", 0.3333, 0.3333, 0.0657], ["C", 0.5, 0.6667, 0.0657], ["C", 0.5, 0.1667, 0.0657], ["C", 0.6667, 0.5, 0.0657], ["C", 0.8333, 0.8333, 0.0657], ["C", 0.6667, 1.0, 0.0657], ["C", 0.8333, 0.3333, 0.0657], ["C", 0.0, 0.6667, 0.0657], ["C", 0.0, 0.1667, 0.0657], ["Si", 0.1667, 0.5, 0.1053], ["Si", 0.3333, 0.8333, 0.1053], ["Si", 0.1667, 1.0, 0.1053], ["Si", 0.3333, 0.3333, 0.1053], ["Si", 0.5, 0.6667, 0.1053], ["Si", 0.5, 0.1667, 0.1053], ["Si", 0.6667, 0.5, 0.1053], ["Si", 0.8333, 0.8333, 0.1053], ["Si", 0.6667, 1.0, 0.1053], ["Si", 0.8333, 0.3333, 0.1053], ["Si", 0.0, 0.6667, 0.1053], ["Si", 0.0, 0.1667, 0.1053], ["C", 0.1667, 0.6667, 0.1185], ["C", 0.3333, 0.0, 0.1185], ["C", 0.1667, 0.1667, 0.1185], ["C", 0.3333, 0.5, 0.1185], ["C", 0.5, 0.8333, 0.1185], ["C", 0.5, 0.3333, 0.1185], ["C", 0.6667, 0.6667, 0.1185], ["C", 0.8333, 0.0, 0.1185], ["C", 0.6667, 0.1667, 0.1185], ["C", 0.8333, 0.5, 0.1185], ["C", 0.0, 0.8333, 0.1185], ["C", 0.0, 0.3333, 0.1185], ["Si", 0.1667, 0.6667, 0.158], ["Si", 0.3333, 0.0, 0.158], ["Si", 0.1667, 0.1667, 0.158], ["Si", 0.3333, 0.5, 0.158], ["Si", 0.5, 0.8333, 0.158], ["Si", 0.5, 0.3333, 0.158], ["Si", 0.6667, 0.6667, 0.158], ["Si", 0.8333, 0.0, 0.158], ["Si", 0.6667, 0.1667, 0.158], ["Si", 0.8333, 0.5, 0.158], ["Si", 0.0, 0.8333, 0.158], ["Si", 0.0, 0.3333, 0.158], ["C", 1.0, 0.5, 0.171], ["C", 0.1667, 0.8333, 0.171], ["C", 0.0, 0.0, 0.171], ["C", 0.1667, 0.3333, 0.171], ["C", 0.3333, 0.6667, 0.171], ["C", 0.3333, 0.1667, 0.171], ["C", 0.5, 0.5, 0.171], ["C", 0.6667, 0.8333, 0.171], ["C", 0.5, 1.0, 0.171], ["C", 0.6667, 0.3333, 0.171], ["C", 0.8333, 0.6667, 0.171], ["C", 0.8333, 0.1667, 0.171], ["Si", 1.0, 0.5, 0.2106], ["Si", 0.1667, 0.8333, 0.2106], ["Si", 0.0, 0.0, 0.2106], ["Si", 0.1667, 0.3333, 0.2106], ["Si", 0.3333, 0.6667, 0.2106], ["Si", 0.3333, 0.1667, 0.2106], ["Si", 0.5, 0.5, 0.2106], ["Si", 0.6667, 0.8333, 0.2106], ["Si", 0.5, 1.0, 0.2106], ["Si", 0.6667, 0.3333, 0.2106], ["Si", 0.8333, 0.6667, 0.2106], ["Si", 0.8333, 0.1667, 0.2106], ["C", 0.1667, 0.6667, 0.2238], ["C", 0.3333, 0.0, 0.2238], ["C", 0.1667, 0.1667, 0.2238], ["C", 0.3333, 0.5, 0.2238], ["C", 0.5, 0.8333, 0.2238], ["C", 0.5, 0.3333, 0.2238], ["C", 0.6667, 0.6667, 0.2238], ["C", 0.8333, 0.0, 0.2238], ["C", 0.6667, 0.1667, 0.2238], ["C", 0.8333, 0.5, 0.2238], ["C", 0.0, 0.8333, 0.2238], ["C", 0.0, 0.3333, 0.2238], ["H", 0.1667, 0.6667, 0.2461], ["H", 0.3333, 0.0, 0.2461], ["H", 0.1667, 0.1667, 0.2461], ["H", 0.3333, 0.5, 0.2461], ["H", 0.5, 0.8333, 0.2461], ["H", 0.5, 0.3333, 0.2461], ["H", 0.6667, 0.6667, 0.2461], ["H", 0.8333, 0.0, 0.2461], ["H", 0.6667, 0.1667, 0.2461], ["H", 0.8333, 0.5, 0.2461], ["H", 0.0, 0.8333, 0.2461], ["H", 0.0, 0.3333, 0.2461], ["O", 0.5531, 0.396, 0.8113], ["Ge", 0.6583, 0.6573, 0.9515], ["O", 0.102, 0.9388, 0.7359], ["O", 0.2359, 0.3009, 0.8131], ["N", 0.1665, 0.3455, 0.6077], ["O", 0.9862, 0.2815, 0.6851], ["O", 0.9403, 0.3869, 0.7651], ["O", 0.6634, 0.8137, 0.965], ["O", 0.8121, 0.5576, 0.8903], ["O", 0.489, 0.7838, 0.8916], ["O", 0.5138, 0.492, 0.7267], ["O", 0.5653, 0.3522, 0.9115], ["Si", 0.6457, 0.5107, 0.8961], ["Ge", 0.7762, 0.2072, 0.8477], ["O", 0.0248, 0.2744, 0.9188], ["N", 0.1607, 0.5201, 0.8101], ["O", 0.6801, 0.0283, 0.8625], ["O", 0.8884, 0.3105, 0.8753], ["Ge", 0.0833, 0.9286, 0.7995], ["Ge", 0.9706, 0.3761, 0.8014], ["O", 0.7154, 0.4445, 0.7523], ["Ge", 0.0894, 0.9475, 0.6983], ["N", 0.7019, 0.3481, 0.612], ["Si", 0.8743, 0.4955, 0.7644], ["O", 0.4766, 0.9774, 0.9659], ["O", 0.6571, 0.1296, 0.6584], ["Ge", 0.5896, 0.5438, 0.8324], ["Ge", 0.307, 0.479, 0.8017], ["Ge", 0.6729, 0.1701, 0.623], ["O", 0.0705, 0.0278, 0.8271], ["Si", 0.1545, 0.1879, 0.6203], ["O", 0.3422, 0.1663, 0.8435], ["Ge", 0.3508, 0.733, 0.6638], ["O", 0.2719, 0.742, 0.8585], ["O", 0.3107, 0.6383, 0.6067], ["O", 0.8682, 0.5017, 0.8003], ["O", 0.4729, 0.7096, 0.7407], ["O", 0.0215, 0.4909, 0.9657], ["O", 0.5381, 0.8093, 0.6587], ["Si", 0.956, 0.7858, 0.7447], ["N", 0.8635, 0.209, 0.8165], ["N", 0.9596, 0.6279, 0.6544], ["O", 0.7791, 0.7055, 0.7382], ["O", 0.1463, 0.2349, 0.8654], ["Ge", 0.6428, 0.2675, 0.9297], ["O", 0.9723, 0.7503, 0.7049], ["O", 0.2393, 0.2243, 0.9172], ["O", 0.3516, 0.8187, 0.8029], ["N", 0.2182, 0.5397, 0.6574], ["O", 0.2992, 0.8322, 0.6442], ["Ge", 0.1779, 0.3242, 0.8975], ["Ge", 0.3931, 0.9721, 0.7828], ["O", 0.6849, 0.8209, 0.6072], ["Ge", 0.3212, 0.8242, 0.9517], ["O", 0.991, 0.6569, 0.755], ["O", 0.5141, 0.0326, 0.6073], ["Ge", 0.9244, 0.4835, 0.8849], ["Ge", 0.955, 0.338, 0.9443], ["O", 0.9392, 0.8447, 0.7777], ["O", 0.122, 0.8253, 0.6075], ["O", 0.256, 0.4746, 0.7144], ["Si", 0.1721, 0.4985, 0.622], ["Si", 0.9959, 0.1404, 0.6757], ["O", 0.8172, 0.1576, 0.6072], ["Ge", 0.8696, 0.5184, 0.624], ["O", 0.0378, 0.0802, 0.7027], ["Ge", 0.278, 0.6711, 0.8924], ["O", 0.8134, 0.66, 0.9651], ["Ge", 0.5072, 0.2273, 0.8257], ["Ge", 0.1266, 0.8158, 0.6444], ["O", 0.0129, 0.5281, 0.7027], ["Ge", 0.4672, 0.8519, 0.7241], ["Si", 0.9056, 0.619, 0.8256], ["O", 0.5769, 0.0918, 0.915], ["O", 0.4696, 0.5988, 0.8201], ["O", 0.2562, 0.0162, 0.7861], ["O", 0.1727, 0.8292, 0.9663], ["O", 0.0184, 0.0409, 0.6065], ["O", 0.8172, 0.6442, 0.6062], ["O", 0.3246, 0.1676, 0.9668], ["O", 0.3296, 0.4631, 0.7666], ["O", 0.8425, 0.1859, 0.9651], ["Ge", 0.5694, 0.967, 0.891], ["O", 0.9637, 0.5549, 0.8492], ["O", 0.7812, 0.6601, 0.83], ["Si", 0.6831, 0.5373, 0.7279], ["O", 0.5303, 0.1222, 0.8004], ["O", 0.3313, 0.676, 0.9658], ["O", 0.6307, 0.9756, 0.7083], ["O", 0.1234, 0.1979, 0.6526], ["N", 0.1461, 0.9638, 0.6639], ["O", 0.2986, 0.1819, 0.6087], ["Si", 0.2005, 0.1859, 0.838], ["Si", 0.9172, 0.5948, 0.689], ["N", 0.0179, 0.501, 0.6086], ["O", 0.2953, 0.5104, 0.8937], ["O", 0.0703, 0.7618, 0.8178], ["O", 0.5574, 0.5007, 0.8678], ["O", 0.6368, 0.2998, 0.965], ["O", 0.0247, 0.0239, 0.9643], ["O", 0.6881, 0.6482, 0.6589], ["O", 0.0874, 0.5709, 0.9025], ["O", 0.1661, 0.3232, 0.9671], ["O", 0.64, 0.2589, 0.8505], ["Ge", 0.1819, 0.1796, 0.9515], ["O", 0.4338, 0.9539, 0.7488], ["Si", 0.3916, 0.5349, 0.7359], ["Ge", 0.6579, 0.6653, 0.626], ["Ge", 0.2121, 0.6985, 0.8245], ["O", 0.3049, 0.8183, 0.916], ["O", 0.3276, 0.7695, 0.6995], ["O", 0.8311, 0.3673, 0.9236], ["O", 0.7497, 0.5022, 0.7001], ["Ge", 0.6657, 0.9802, 0.6722], ["O", 0.5069, 0.5075, 0.9664], ["Ge", 0.1223, 0.4593, 0.6905], ["O", 0.646, 0.636, 0.9158], ["O", 0.8387, 0.016, 0.6643], ["O", 0.5132, 0.522, 0.6072]]}, "definitions": "The barrier for holes is the channel's valence edge less the insulator's, and that for electrons is the insulator's conduction edge less the channel's. By our own rule, the glass's valence edge passes over one filled level for every 20 anions, which in oxides usually puts it 0.2 to 0.7 eV under the highest, and with nitrogen can put it further. Its conduction edge passes over up to as many empty levels that are spread over fewer than ten atoms.", "run_times": ["r²SCAN and HSE06 on the channel's crystal (8 atoms): 8 s on 16 vCPUs (Intel Xeon).", "melt, quench and vibrations of the glass with PET-MAD, 6 runs (116 atoms): 2,168 to 2,558 s each on 4 vCPUs (AMD EPYC).", "r²SCAN relaxation of the glass in the DFT code, 5 runs (116 atoms): 265 to 1,025 s each on 16 vCPUs (Intel Xeon).", "levels of the glass in the DFT code, once with HSE06 and twice with dielectric-dependent PBE0, 5 runs (116 atoms): 585 to 1,162 s each on 16 vCPUs (Intel Xeon).", "r²SCAN relaxation of the glass in the DFT code, with no result: 344 s on 16 vCPUs (Intel Xeon).", "melt and quench of the insulator on the channel with PET-MAD, 10 runs (287 atoms): 1,074 to 1,807 s each on 16 vCPUs (AMD EPYC, Intel Xeon).", "r²SCAN relaxation of the stack in the DFT code, 10 runs (383 atoms): 237 to 685 s each on 16 vCPUs (Intel Xeon)."]}